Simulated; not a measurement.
{"material": "amorphous As₂₃Se₆₁Te₁₆", "family": "selector and phase-change alloys", "design": {"base": "Se", "second": "Te", "second_percent": 16, "third": "As", "third_percent": 23, "fourth": null, "fourth_percent": 0}, "nominal_atomic_percent": {"As": 23.0, "Se": 61.0, "Te": 16.0}, "method": "One cell of this glass, which learned potentials quenched from the melt and DFT then relaxed. One cell's values scatter about the glass's. The melts were cooled under a load, which was chosen to bring six trial glasses near their measured densities. So fast a quench leaves more disorder than a real glass has, and the composition may really crystallise or unmix. VASP then calculated the cells in r²SCAN+rVV10 at one k-point, without spin. A cell counts as relaxed if no force is over 0.15 eV/Å. A learned potential proposes how the ions follow a strain or a field, and directions in which it slides are pinned. That can leave one cell's modulus a fifth too high. The moduli are Voigt's averages, an upper bound. Neighbours are counted within 0.4 Å of the sum of their covalent radii but not across four-membered rings, and their means are over the atoms. The mean bond length averages each kind of bond's median. The formation energy is from the elements' crystals and molecules, whose runs had their own cutoff and k-meshes, with no correction. The electrons' responses are plain r²SCAN's. The spectrum is of independent electrons on a finer mesh, with the empty bands raised by HSE06's shift. Tauc's line is fitted where α is 100,000 to 400,000 per cm. The index is at 1550 nm, from that spectrum alone. The index leaves out the defects' absorption, below the Tauc gap or under 0.25 eV in r²SCAN. A nearly gapless cell's index can be a fifth from the others'.", "check_against_measurements": {"summary": "Against measurements on chalcogenide films and glasses, this method's mean error, and its root-mean-square error in a change, were: density 3% low and 4% (32 cases, and 1 with no value); Young's modulus 14% low and 20% (32 cases); index 7% high and 11% (18 cases); dielectric constant κ 4% high and 24% (8 cases, and 2 with no value); Tauc gap 22% low and 29% (27 cases). Over amorphous materials of all sorts, they were 1% high and 2% for 50 bond lengths, and 1% high and 13% for 53 coordination numbers. Between like materials the Tauc gap did no better than predicting no change. There were too few cases to judge dielectric constant κ. No formation energy or thermal conductivity was compared.", "properties": {"density": {"bar": "met", "least_change_taken_as_resolved": "10%"}, "Young's modulus": {"bar": "missed, with an error in a change of 20%, against a bar of 13% and 44% for predicting no change", "least_change_taken_as_resolved": "22%"}, "refractive index": {"bar": "missed, with an error in a change of 11%, against a bar of 3.5% and 22% for predicting no change", "least_change_taken_as_resolved": "13%"}, "mean bond length": {"bar": "missed, with an error in a change of 2.7% among films, against a bar of 2% and 22% for predicting no change", "least_change_taken_as_resolved": "4%"}, "mean coordination number": {"bar": "missed, with an error in a change of 13% (15% among films), against a bar of 10% and 69% for predicting no change", "least_change_taken_as_resolved": "17%"}}, "failed": {"Tauc gap, between like materials": "an error in a change of 29%, against a bar of 9% and 24% for predicting no change"}}, "atoms_in_the_cell": {"As": 22, "Se": 60, "Te": 16}, "density_g_per_cm3": 4.592, "youngs_modulus_gpa": 12.92, "mean_coordination": 2.245, "mean_bond_length_angstrom": 2.466, "formation_energy_ev_per_atom": 0.015, "static_dielectric_constant": 12.455, "refractive_index": 2.987, "tauc_gap_ev": 1.34, "bulk_modulus_gpa": 12.128, "shear_modulus_gpa": 4.885, "electronic_dielectric_constant": 8.575, "hse06_gap_between_levels_at_gamma_ev": 1.489, "failures": [], "structure_from_the_learned_potential": {"cubic_cell_side_angstrom": 14.37, "positions_angstrom": {"As": [[4.336, 10.885, 10.693], [1.674, 7.653, 1.537], [8.815, 0.434, 7.062], [4.156, 6.833, 12.621], [5.434, 4.103, 11.413], [7.925, 6.417, 3.325], [2.254, 1.669, 0.264], [12.865, 8.053, 2.514], [6.009, 8.41, 6.248], [10.529, 3.303, 7.143], [10.647, 10.326, 6.133], [5.487, 11.302, 4.486], [0.307, 2.54, 5.893], [6.5, 12.149, 7.896], [2.943, 10.053, 13.758], [1.056, 7.857, 7.566], [12.302, 5.534, 9.178], [6.277, 2.57, 8.626], [11.229, 11.54, 12.53], [13.75, 10.641, 9.35], [5.313, 0.94, 13.803], [9.229, 10.704, 9.756]], "Se": [[7.831, 2.42, 1.769], [5.932, 9.197, 9.927], [7.504, 8.484, 2.121], [4.507, 11.468, 6.732], [1.908, 13.609, 2.448], [0.213, 11.329, 11.581], [1.45, 11.273, 8.303], [14.262, 8.316, 9.643], [4.253, 3.033, 0.033], [3.912, 8.562, 1.014], [4.997, 8.949, 4.14], [7.71, 6.804, 5.677], [3.388, 5.271, 10.964], [2.583, 8.488, 11.933], [13.025, 3.564, 10.389], [5.481, 12.908, 9.974], [14.05, 9.749, 4.834], [6.751, 4.745, 9.473], [4.446, 6.745, 7.037], [12.719, 1.266, 5.868], [9.468, 0.789, 13.791], [10.917, 8.38, 7.532], [12.258, 5.91, 1.559], [12.811, 11.359, 6.076], [2.337, 11.345, 2.753], [6.531, 14.222, 6.654], [9.823, 3.659, 1.701], [11.366, 7.928, 4.282], [8.263, 2.734, 6.481], [1.61, 5.672, 0.267], [7.778, 10.997, 5.186], [6.317, 7.715, 11.771], [12.775, 10.452, 14.031], [9.995, 5.086, 8.653], [8.81, 8.682, 8.529], [8.481, 0.478, 9.458], [10.87, 6.336, 12.192], [0.715, 2.549, 12.993], [11.068, 9.715, 10.977], [8.131, 13.557, 12.821], [1.112, 5.489, 8.026], [7.503, 6.043, 13.921], [1.743, 10.834, 4.988], [3.258, 8.159, 8.484], [5.767, 5.438, 2.758], [10.862, 4.653, 5.171], [1.878, 0.58, 5.69], [13.375, 5.216, 6.979], [6.543, 3.36, 3.511], [3.19, 14.338, 13.225], [4.521, 3.164, 7.034], [10.72, 0.032, 10.085], [0.203, 13.652, 11.099], [10.283, 11.954, 7.975], [2.051, 6.8, 3.806], [4.982, 11.128, 13.004], [5.732, 14.193, 1.57], [0.348, 3.247, 3.517], [4.828, 1.933, 10.6], [11.414, 9.739, 1.519]], "Te": [[13.098, 14.049, 0.321], [3.985, 0.529, 3.293], [13.123, 2.52, 0.23], [9.298, 7.873, 0.331], [9.74, 13.967, 3.157], [0.547, 13.78, 8.484], [0.75, 2.379, 9.254], [11.169, 1.756, 11.893], [12.49, 13.535, 2.938], [11.332, 2.574, 3.709], [3.159, 1.115, 7.852], [9.192, 4.56, 12.686], [8.59, 11.461, 2.776], [13.435, 5.999, 13.699], [8.855, 11.201, 13.68], [2.643, 4.34, 3.635]]}}, "structure_relaxed_by_dft": {"cubic_cell_side_angstrom": 14.499, "positions_angstrom": {"As": [[4.337, 11.258, 10.652], [1.78, 7.706, 1.285], [8.909, 0.671, 7.05], [4.259, 7.122, 12.448], [5.304, 4.177, 11.73], [7.87, 6.408, 3.301], [2.127, 1.372, 0.323], [13.15, 8.432, 2.437], [5.935, 8.465, 6.195], [10.632, 3.464, 7.405], [10.879, 9.572, 5.555], [5.61, 11.495, 4.64], [0.62, 2.793, 5.761], [6.712, 12.45, 7.989], [2.944, 10.22, 13.702], [0.841, 8.094, 6.94], [12.435, 5.753, 9.694], [6.437, 2.54, 9.001], [11.279, 11.461, 12.521], [13.723, 10.945, 9.298], [5.205, 0.615, 13.904], [9.431, 10.808, 9.515]], "Se": [[7.858, 2.329, 1.441], [5.731, 9.401, 9.738], [7.437, 8.481, 2.138], [4.688, 11.674, 6.911], [2.01, 13.689, 2.611], [0.158, 11.358, 11.628], [1.395, 11.796, 8.498], [14.088, 8.605, 8.953], [4.161, 2.693, 0.089], [3.969, 8.701, 0.782], [4.892, 9.218, 4.167], [7.533, 6.723, 5.648], [3.581, 5.552, 10.762], [2.61, 8.731, 11.793], [13.332, 4.02, 11.101], [5.657, 13.228, 10.052], [0.198, 9.885, 5.343], [7.091, 4.575, 10.11], [4.256, 6.928, 6.991], [13.1, 1.454, 5.965], [9.534, 0.567, 13.759], [10.67, 8.026, 7.4], [12.682, 6.134, 1.888], [12.392, 11.192, 6.597], [2.495, 11.478, 3.182], [6.636, 14.478, 6.674], [9.798, 3.63, 1.106], [12.287, 7.833, 4.625], [8.301, 3.041, 6.86], [1.718, 5.633, 0.1], [7.89, 10.974, 5.293], [6.348, 8.152, 11.604], [12.776, 10.26, 14.029], [10.195, 5.093, 9.091], [8.683, 8.809, 8.392], [8.696, 0.29, 9.429], [10.831, 6.108, 12.618], [0.646, 2.423, 13.256], [11.24, 9.759, 10.735], [8.278, 13.48, 12.653], [1.167, 5.164, 8.544], [7.342, 6.09, 13.938], [1.809, 11.572, 5.476], [2.914, 8.551, 8.03], [5.818, 5.285, 2.627], [11.056, 4.732, 5.384], [2.137, 0.864, 5.972], [13.527, 5.225, 7.562], [6.783, 3.278, 3.332], [3.029, 14.171, 13.367], [4.799, 3.428, 7.419], [10.954, 14.398, 10.097], [14.057, 13.6, 11.351], [10.4, 12.091, 7.69], [2.17, 6.887, 3.578], [5.007, 11.314, 12.954], [5.73, 14.061, 1.581], [0.596, 3.168, 3.393], [4.805, 2.002, 10.903], [11.33, 9.766, 1.427]], "Te": [[13.111, 13.993, 0.381], [4.124, 0.476, 3.322], [13.089, 2.359, 0.265], [9.218, 7.779, 0.353], [9.708, 13.972, 3.106], [0.545, 14.159, 8.863], [0.87, 2.931, 9.752], [11.303, 1.586, 11.961], [12.461, 13.658, 3.015], [11.595, 2.499, 4.201], [3.227, 1.508, 8.22], [9.096, 4.423, 13.106], [8.655, 11.442, 2.888], [13.658, 5.84, 14.051], [8.901, 11.107, 13.58], [2.822, 4.441, 3.494]]}}, "run_times": ["melt and quench on a learned NEP in LAMMPS, and an anneal on PET-MAD-S 1.6, 6 runs (98 to 102 atoms): 677 to 891 s each on 4 vCPUs (AMD EPYC, Intel Xeon).", "r²SCAN+rVV10 relaxation in VASP, 6 runs (98 to 102 atoms): 1,171 to 3,201 s each on 16 vCPUs (AMD EPYC, Intel Xeon).", "r²SCAN response to a field in VASP, 3 runs (98 to 102 atoms): 1,484 to 3,134 s each on 16 vCPUs (AMD EPYC).", "r²SCAN+rVV10 force constants in VASP, 3 runs (98 to 102 atoms): 444 to 1,125 s each on 16 vCPUs (AMD EPYC, Intel Xeon).", "r²SCAN+rVV10 elastic constants in VASP, 6 runs (98 to 102 atoms): 730 to 1,193 s each on 16 vCPUs (AMD EPYC, Intel Xeon).", "HSE06 levels in VASP, 4 runs (98 to 102 atoms): 212 to 231 s each on 16 vCPUs (AMD EPYC, Intel Xeon).", "r²SCAN optical spectrum in VASP, 4 runs (98 to 102 atoms): 521 to 1,200 s each on 16 vCPUs (AMD EPYC, Intel Xeon).", "r²SCAN response to a field in VASP, with no result: 111 s on 16 vCPUs (AMD EPYC)."]}